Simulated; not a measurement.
{"formula": "Sr2La3CuFe4O15", "space_group": "R-3m", "property": "plasma frequency and Fermi velocity", "method": {"name": "r²SCAN+U (U = 3 eV on Cu and 2.5 eV on Fe)", "program": "The DFT code and BoltzTraP2 26.3.1", "known_error": "In our tests on 28 metals, its plasma frequencies missed the measured ones by 13% in the median and were mostly too high, most of all in the magnets Fe and FeSn, at 1.7 and 2.6 times the measured."}, "notes": ["BoltzTraP2 interpolated the bands from 540 irreducible k-points. The sums over the Fermi surface are at 300 K, without spin–orbit coupling. The plasma frequency is Drude's, unscreened. All electrons are taken to have one mean free path λ, which isn't calculated. Correlations that make electrons heavier are left out.", "These figures depend on the U, and this method can leave a real Mott insulator metallic.", "These are the figures of the magnetic order that is given, and can change much with that order.", "The remaining notes are on the crystal's structure and ground state.", "r²SCAN+U can choose the wrong magnetic order, or give one to a crystal that really has none."], "caution": "The crystal's structure or ground state is in some doubt; see the notes after the results.", "values": {"plasma_frequency_eV": 1.77, "rms_fermi_velocity_1e5_m_per_s": 4.1, "resistivity_times_mean_free_path_1e-16_ohm_m2": 67.6, "lowest_plasma_frequency_eV": 1.66, "highest_plasma_frequency_eV": 1.83, "resistivity_times_mean_free_path_along_best_axis_1e-16_ohm_m2": 63.4, "resistivity_times_mean_free_path_along_worst_axis_1e-16_ohm_m2": 78.1, "spin_polarisation_of_current_percent": 100}, "structure": {"cell": {"a": 5.486, "c": 33.545}, "sites": [["Sr", "6c", 0, 0, 0.4011], ["La", "3a", 0, 0, 0], ["La", "6c", 0, 0, 0.1986], ["Cu", "3b", 0, 0, 0.5], ["Fe", "6c", 0, 0, 0.1002], ["Fe", "6c", 0, 0, 0.2999], ["O", "9e", 0.5, 0, 0], ["O", "18h", 0.162, 0.838, 0.1341], ["O", "18h", 0.1668, 0.8332, 0.9341]], "relaxed_in": "r²SCAN+U (U = 3 eV on Cu and 2.5 eV on Fe)", "starting_structure": "a calculated one from the Materials Project"}, "ground_state": {"method": "r²SCAN+U", "program": "dft", "energy_above_hull_meV_per_atom": 17, "magnetic_order": "ferrimagnetic"}, "notes_on_the_results": {"notes": ["The plasma frequency is 1.83 eV in the ab plane and 1.66 along c, with a root mean square of 1.77.", "The resistivity times λ is 63.4 × 10⁻¹⁶ Ω m² in the ab plane and 78.1 along c, with a harmonic mean of 67.6.", "The mean plasma frequency is 1.77 eV for the majority spin and 0.00 eV for the minority spin, which add in squares. In these sums the two spins have 0.08 and 0.00 states per eV and atom. With one relaxation time, the current's spin polarisation is 100%, in favour of the majority spin.", "The remaining notes are on the crystal's structure and ground state.", "The Fe ions lie on a symmetry axis and, by a rough count from the net moment, may have their d level partly filled, and no run started from a Jahn–Teller distortion that alternates from ion to ion. So r²SCAN+U could have missed a gap that needs such a distortion, or an order of the orbitals or charges.", "The crystal comes out as a metal with its U, which suits insulators: a U favours moments, and an order of charges or orbitals that would open a gap can be missed."]}, "run_times": {"this_property": ["r²SCAN+U single point with band energies, 8 runs (25 atoms, 392 k-points, spin-polarised): from 36 s (bands at 42 k-points) to 2.4 min (bands at 320 k-points) on 16 vCPUs (AMD EPYC), summing to 14 min.", "BoltzTraP2, band interpolation and Boltzmann transport, 4 runs (25 atoms, 4 bands): from 2 s (80 irreducible k-points) to 5 s (540 irreducible k-points) on 4 vCPUs (AMD EPYC), summing to 12 s.", "Together these used 3.7 vCPU-hours."]}}